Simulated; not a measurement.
{"step": "Al(CH3CH(CH2)CH3)2Cl* → Al(CH3CH(CH2)CH3)Cl* + CH3CH(CH2)CH3*", "abbreviations": {"CH3CH(CH2)CH3": "isobutyl, C4H9"}, "face": "γ-TiAl(110)", "about": "Part of a network of reactions for the thermal atomic layer deposition of TiAl on itself. The slab was cut from the crystal at rev-vdW-DF2's lattice (a = 2.808, c = 4.064 Å), and is 8.4 Å thick, with its lowest 57% of atoms held and Al outermost. Its indices are those of the usual four-atom cell, whose a is √2 times that one. In rev-vdW-DF2 it had the lowest surface energy, by only 1 to 3%, of 8 endings of 5 low-index faces that aren't polar, each in its smallest cell, at chemical potentials midway between those of the film's equilibria with its two neighbouring solids. In rev-vdW-DF2's tests of this slab with Cl, CO and an adatom, a finer k-mesh than the energies' moved an energy of adsorption by up to 0.02 eV (1.3%), a wider cell (where the site was the same) by 0.02 eV (1.4%), and more held layers by 0.09 eV (6.0%), where the percentages are of those energies' mean size. The film is taken to be this form of the crystal, though it may grow in another, or be amorphous. The clean slab has no moment in rev-vdW-DF2, but r²SCAN+rVV10 has a magnetic state that is 5 meV an atom lower, which isn't used.", "method": "Plane-wave PAW DFT in our DFT code. rev-vdW-DF2 made the structures and vibrations, from starts that learned potentials proposed, and r²SCAN+rVV10, optB88-vdW and RPBE are single points on those structures. optB88-vdW is close kin to rev-vdW-DF2, so their agreement shows little, and RPBE has no dispersion, so it binds large fragments too weakly. A star marks what is adsorbed. Each fragment is alone in its cell on a clean face, where a film that grows is crowded and rough. Energies are electronic, with no zero-point energy unless they say so. The slab is Al64Ti48, with its lowest 64 atoms held, in a cell of 1.83 nm² by 27.5 Å, with a dipole correction. Its k-mesh is 2×2 shifted for structures and 2×2 shifted for energies, which are extrapolated from a Gaussian smearing of 0.2 eV. Each energy had a search for lower electronic states. rev-vdW-DF2's also tested for a magnet, and the other methods have spin only where it found one. Wavenumbers are with the slab held still, so by the reduced mass the stretch of a bond to one of its atoms is too low, by up to about half where that atom is much the lighter. Reactants and products are each at their lowest found, and apart, from runs that aren't among those timed here. Free molecules and solids were relaxed in rev-vdW-DF2 too, in cells and meshes of their own, and each method has one cutoff for them and the slab. Atoms count as bonded within 1.22 times the sum of their covalent radii plus 0.1 Å, and hollows of different stacking aren't told apart.", "search": "The learned potential PET-MAD began 18 scans and 40 guesses with the bonds half made, and refined the lowest, which it also tried at 24 other places. Another learned potential climbed from 32 copies of the lowest tops. DFT tried 4 of the lowest paths, and a lower one may exist. Moves between sites and conformers are taken to be faster than the step. One calculator jumped between all these structures, which is the likely cause of any warning on its trajectory's energy.", "known_errors": ["Against 15 barriers of small molecules on Ru, Rh, Ir and NiAl, derived from measurements (three are those of functionals that match molecular beams, one of them RPBE), the mean absolute error was 0.41 eV (46% of the mean size) in rev-vdW-DF2, 0.50 (55%) in r²SCAN+rVV10, 0.35 (39%) in optB88-vdW and 0.16 (18%) in RPBE. On average rev-vdW-DF2 put the 7 from the gas 0.56 eV (77%) too low, the 5 splittings on the surface 0.29 eV (31%) too low and the 3 recombinations 0.28 eV (22%) too high. In rev-vdW-DF2, 29 differences between them of over 0.2 eV (0.87 on average) were 58% off, and 86% had the right sign. So rev-vdW-DF2 missed our pass mark (0.2 eV and 25%, with differences under 50% off and 85% right in sign). RPBE met it. Trends between faces are barely tested. No measured case had a halogen, a precursor or a large ligand, or was on Mo or a silicide.", "In all 26 whole reactions that were checked against tabulated enthalpies (of metal halides, carbonyls and RuO₄), all four methods put the way from the gaseous precursor to the film too far uphill, by a mean 1.6 to 1.9 eV a molecule (47% to 57% of the mean size). Their spread doesn't show this error, and how it's shared among the steps is unknown.", "A random 162 steps were searched again on PET-MAD alone, about three times as hard and from another seed. In rev-vdW-DF2 its top was over 0.1 eV lower (about 14% of a typical barrier) in 24, and that much higher in 11. Only 10 of the lower ones were converged saddles that lead to the products, and those were at most 0.5 eV lower.", "As a test of the program alone, VASP made r²SCAN+rVV10 single points on the same structures for 1099 steps of smaller fragments without spin. Its barriers differed from our DFT code's by a mean 0.004 eV (0.6% of their mean size), and by at most 0.03."], "outcome": "On the lowest proposed path DFT found no saddle, and its start relaxed straight to the products. The top is no stationary point: DFT relaxed it with its reacting coordinates held where PET-MAD's path was highest, and with springs on any other bond within the adsorbate that was about to part.", "top_above_the_reactants_eV": {"rev-vdW-DF2": -0.09, "r²SCAN+rVV10": -0.03, "optB88-vdW": -0.11, "RPBE": -0.18, "range": "0.15 eV, 146% of their mean size (0.08 eV without RPBE)"}, "top_above_the_free_molecule_eV": {"rev-vdW-DF2": -1.62, "r²SCAN+rVV10": -1.7, "optB88-vdW": -1.68, "RPBE": -0.28, "range": "1.42 eV, 108% of their mean size (0.08 eV without RPBE)", "signs": "agree"}, "reaction_energy_eV": {"rev-vdW-DF2": -0.09, "r²SCAN+rVV10": -0.01, "optB88-vdW": -0.1, "RPBE": -0.39, "range": "0.38 eV, 258% of their mean size (0.09 eV without RPBE)", "signs": "too near zero to tell"}, "rates": {"about": "By transition-state theory, at kT/h over the highest in free energy of the top and the two sides, with no tunnelling, diffusion or count of equivalent paths. Where two fragments meet, a constant is per site, and is to be multiplied by both coverages. The adsorbate's atoms vibrate harmonically on a rigid slab, with imaginary modes and those under 50 cm⁻¹ raised to that, which understates the entropy of what is loosely bound.", "°C": [200, 300, 400], "forward": {"rev-vdW-DF2_zero_point_change_to_the_top_eV": -0.01, "rev-vdW-DF2_prefactor_over_the_top_at_300_°C_per_s": "4.8e+12", "log10_rate_constant_per_s": {"rev-vdW-DF2": [13.0, 13.1, 13.1], "r²SCAN+rVV10": [13.0, 13.0, 13.0], "optB88-vdW": [13.0, 13.1, 13.1], "RPBE": [13.0, 13.1, 13.1], "range": [0.0, 0.1, 0.1], "range_without_RPBE": [0.0, 0.1, 0.1]}}, "backward": {"rev-vdW-DF2_zero_point_change_to_the_top_eV": 0.01, "rev-vdW-DF2_prefactor_over_the_top_at_300_°C_per_s": "5.6e+11", "log10_rate_constant_per_s": {"rev-vdW-DF2": [11.0, 11.2, 11.4], "r²SCAN+rVV10": [11.8, 11.9, 11.8], "optB88-vdW": [10.9, 11.1, 11.3], "RPBE": [7.7, 8.5, 9.1], "range": [4.1, 3.4, 2.7], "range_without_RPBE": [0.9, 0.8, 0.5]}}, "from_the_gas": {"about": "Of an ideal gas that is trapped at every collision, and then either leaves or takes this step, on 15 sites a nm².", "collisions_per_site_and_s_at_10_Pa": [6100.0, 5500.0, 5100.0], "log10_chance_per_collision": {"rev-vdW-DF2": [0.0, 0.0, 0.0], "r²SCAN+rVV10": [0.0, 0.0, 0.0], "optB88-vdW": [0.0, 0.0, 0.0], "RPBE": [-5.4, -5.4, -5.3], "range": [5.4, 5.4, 5.3], "range_without_RPBE": [0.0, 0.0, 0.0]}}}, "in_rev-vdW-DF2": {"apart": {"Al(CH3CH(CH2)CH3)2Cl*": "Al to 3 Al and 1 Ti; C to 1 Al; Cl to 1 Al", "Al(CH3CH(CH2)CH3)Cl*": "Al to 4 Al and 1 Ti; Cl to 1 Al", "CH3CH(CH2)CH3*": "C to 1 Al"}, "along_the_path": {"top": {"eV_against_the_top_on_the_structures_mesh": 0.0, "parting_Al1–C2_Å": 2.94, "bonded": "Al to 4 Al and 1 Ti; C to 1 Al; Cl to 1 Al"}, "after": {"eV_against_the_top_on_the_structures_mesh": -0.01, "parting_Al1–C2_Å": 3.17, "bonded": "Al to 4 Al and 1 Ti; C to 1 Al; Cl to 1 Al"}}, "at_the_top": {"bonds_to_the_slab_Å": {"Al1–Ti(s)": [2.69], "Al1–Al(s)": [2.85, 2.87, 2.9, 2.91], "C2–Al(s)": [2.05], "Cl28–Al(s)": [2.35]}, "own_bonds_Å": {"C2–C5": 1.54, "C5–C7": 1.53, "C5–C11": 1.53, "Al1–C15": 2.0, "C15–C18": 1.53, "C18–C20": 1.53, "C18–C24": 1.53, "Al1–Cl28": 2.46}, "bader_charge_e": -1.32, "bader_charges_e": {"Al1": 1.04, "C2": -0.66, "C5": 0.07, "C7": 0.01, "C11": 0.03, "C15": -0.65, "C18": 0.07, "C20": 0.01, "C24": 0.02, "Cl28": -0.88}, "work_function_eV": {"clean": 4.27, "with_it": 4.38}, "d_band_centre_of_the_bonded_atoms_when_clean_eV": 1.13, "largest_move_of_a_slab_atom_Å": 0.36, "wavenumbers_cm-1": "34 40 50 53 66 70 80 86 99 114 129 152 164 185 201 241 242 248 266 273 297 344 361 379 395 417 525 588 597 633 798 807 891 891 930 933 935 940 997 1001 1040 1051 1142 1144 1148 1154 1180 1191 1293 1295 1307 1308 1344 1346 1358 1363 1371 1381 1419 1424 1433 1435 1444 1445 1448 1449 2805 2834 2877 2882 2901 2903 2917 2920 2923 2925 2958 2960 2982 2983 2988 2991 2991 2991", "structure_Å": "Al1 0.00 0.00 1.46; C2 0.15 2.79 2.39; H3 1.23 3.03 2.48; H4 0.02 1.89 3.02; C5 -0.69 3.92 3.02; H6 -0.76 4.75 2.29; C7 -2.10 3.43 3.34; H8 -2.74 4.25 3.71; H9 -2.08 2.64 4.10; H10 -2.60 3.00 2.45; C11 -0.02 4.48 4.28; H12 -0.62 5.28 4.73; H13 0.11 3.69 5.04; H14 0.98 4.88 4.05; C15 0.91 -0.73 3.09; H16 0.44 -1.73 3.17; H17 0.54 -0.17 3.97; C18 2.43 -0.86 3.14; H19 2.78 -1.22 2.14; C20 3.11 0.48 3.42; H21 2.84 1.25 2.67; H22 4.21 0.39 3.41; H23 2.80 0.87 4.41; C24 2.88 -1.91 4.16; H25 2.44 -2.90 3.92; H26 3.98 -2.03 4.16; H27 2.56 -1.63 5.17; Cl28 -2.22 -0.33 2.45; Ti(s) -0.09 0.11 -1.23; Al(s) -2.48 -0.76 0.16; Al(s) -0.03 2.62 0.35; Al(s) -0.19 -2.43 -0.04; Al(s) 2.28 0.96 -0.06"}}, "notes": ["Whatever has over nine atoms other than H is in a wider cell than the rest. Each energy is taken against its own cell's clean slab.", "Another path has a saddle in rev-vdW-DF2, at +0.15 eV from this top.", "No barrier was sought between the gas and its adsorbed state.", "In rev-vdW-DF2, optB88-vdW, RPBE the top lies below the reactants or the products, so the barrier is only the rise to the higher of those."], "run_times": ["a search for a fragment's poses with the learned potential PET-MAD (140 atoms): 1,310 s on 16 vCPUs (Intel Xeon).", "a search for a step's saddles with the learned potential PET-MAD (140 atoms): 1,765 s on 16 vCPUs (Intel Xeon).", "rev-vdW-DF2 search for a saddle and its ends in our DFT code, with the learned potential PET-MAD choosing the steps, 2 runs (140 atoms): 1,004 to 1,199 s each on 16 vCPUs (AMD EPYC, Intel Xeon).", "rev-vdW-DF2 relaxation of a slab in our DFT code (112 atoms): 58 s on 16 vCPUs (AMD EPYC).", "rev-vdW-DF2 single point on a slab in our DFT code, with a search for lower electronic states, 3 runs (112 to 140 atoms): 32 to 1,263 s each on 16 vCPUs (AMD EPYC, Intel Xeon).", "r²SCAN+rVV10 single point on a slab in our DFT code, with a search for lower electronic states, 2 runs (112 to 140 atoms): 96 to 127 s each on 16 vCPUs (AMD EPYC).", "optB88-vdW single point on a slab in our DFT code, with a search for lower electronic states, 2 runs (112 to 140 atoms): 53 to 187 s each on 16 vCPUs (AMD EPYC, Intel Xeon).", "RPBE single point on a slab in our DFT code, with a search for lower electronic states, 2 runs (112 to 140 atoms): 35 to 55 s each on 16 vCPUs (AMD EPYC, Intel Xeon).", "searches for saddles and their ends with a learned potential, and not DFT (140 atoms): 34 s on one shared H100.", "rev-vdW-DF2 force constants of an adsorbate by finite differences in our DFT code, 5 runs (140 atoms): 1,070 to 2,669 s each on 16 vCPUs (AMD EPYC, Intel Xeon)."]}